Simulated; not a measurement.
{"molecule": "WO(OH)", "what": "How hydroxooxotungsten ionises, takes up an electron and breaks into ions, in the gas", "formula": "HO2W", "ligands": {"OH": "hydroxo"}, "about": "Each species is calculated as one molecule in vacuum, in its lowest form found. Molecules are chosen to fill series, and some have never been made.", "series": ["The ions of MO(OH), in the gas", "The ions of W(O)X, in the gas", "The ions of WOₙ(OH), in the gas", "The ions of WO(OH)ₙ, in the gas", "Ions by the loss of O from MO(OH), in the gas", "Ions by the loss of O from W(O)X, in the gas", "Ions by the loss of O from WO(OH)ₙ, in the gas", "Ions by the loss of OH from MO(OH), in the gas", "Ions by the loss of X from W(O)X, in the gas", "Ions by the loss of OH from WOₙ(OH), in the gas"], "method": {"program": "PySCF 2.15.1, with density fitting. Our own code converges most of its orbitals, by direct minimisation, moves the atoms, and does some of its sums in a faster order.", "structures": "Relaxed in ωB97X-D3(BJ) and def2-TZVP (def2-SVP on C and H past 12 atoms), with core potentials beyond Kr, and with diffuse s and p functions for an anion. Differences of its forces gave the harmonic vibrations. Hirshfeld's charges and spins rest on spherical, spin-restricted Hartree–Fock atoms in their ground configurations, with fractional fillings.", "search": "A neutral's shapes, conformers and spins were searched with the learned potential OrbMol-v2, and then with DFT. Each ion was relaxed in its likely spins, first in def2-SVP, from the neutral's structure, from forms that the potential proposed and, with up to 8 atoms, from stretched and bent ones. It's the lowest form that any start reached, even if its bonds changed. Other isomers weren't searched for, and may lie lower.", "energies": "Differences of single points on those structures, with all electrons and scalar relativity (X2C), in x2c-TZVPPall with diffuse s, p and d functions (on H, x2c-TZVPall with a diffuse s). Each electronic state is the lowest found in ωB97X-D3(BJ), and the other methods start from it. Open shells are unrestricted, and so is a singlet where that was found to lower it. The main method is ωB97M-V, whose VV10 term is added after convergence, and B2GP-PLYP is a double hybrid. Each species has the spin that is lowest in ωB97M-V, unless all three other functionals put another lower. PBE0, and r²SCAN more so, tend to spread a hole or an extra electron too widely, which makes such ions too stable. An anion counts only if it holds its electron, in ωB97M-V and at its own structure, since the energy of one that doesn't depends on the basis.", "CCSD(T)": "On BHandHLYP's determinant of the same state, in x2c-QZVPPall with diffuse s to f functions (on H, x2c-TZVPPall with diffuse s and p). The empty orbitals are cut to the natural ones with fillings over about 10⁻⁴, and MP2 adds the rest. The valence is correlated, with the outer core of groups 1 to 12 and the filled d shell of groups 13 and 14. It isn't extrapolated to a complete basis.", "shared_terms": "Every method's value includes the same spin–orbit shift, from two-component X2C with Boettger's screening, in a split-valence basis, with 30% exact and 70% non-collinear Slater exchange, whose spin part is scaled where a transition metal's spin would otherwise change. In tests that scaling itself lowered a state by up to 0.14 eV (2% of an ionisation energy), and which states had it isn't recorded. The shift can also miss much of a degenerate level's lowering, which matters most in small radicals of heavy metals. Adiabatic values and thresholds are for 0 K, with the same unscaled zero-point energies. Vertical ones have none. An affinity is positive where the anion lies below the neutral.", "neutrals_whose_search_was_refined_in_PBE0-D3(BJ)_in_dft": ["WO", "OH"]}, "checks_against_measurements": ["On 24 measured vertical ionisation energies of transition metals' compounds (d⁰ and d¹⁰ halides and oxides, metallocenes and two carbonyls), ωB97M-V is off by a mean of 0.22 eV (2.3%), which passes the limit of 5% that was set beforehand, as do its trends. It had no case like this one, so this counts as unchecked.", "On 23 measured adiabatic ionisation energies of transition metals' compounds (small oxides, carbonyls, Cp compounds and three monofluorides), ωB97M-V is off by a mean of 0.22 eV (2.9%), which passes the limit of 5% that was set beforehand, as do its trends. It had no case like this one, so this counts as unchecked.", "On 36 measured adiabatic electron affinities of transition metals' compounds (mostly oxides and carbonyls, with only two halides), ωB97M-V is off by a mean of 0.20 eV (9.8%), which passes the limit of 12% that was set beforehand, as do its trends. It had no case like this one, so this counts as unchecked.", "On 14 measured vertical detachment energies (two thirds of them of metal halides' closed-shell anions), ωB97M-V is off by a mean of 0.13 eV (2.7%), but that is too few to judge. It gave no value for 1 more. Its mean signed error is -2.0%, and its largest is 0.22 eV. Its differences between related molecules are 17% off, and 5 of the 5 that are clearly not zero have the right sign. The other methods' mean errors are PBE0-D3(BJ) 11.1% on 14, r²SCAN-D4 15.0% on 14, B2GP-PLYP-D3(BJ) 5.4% on 14, CCSD(T) 1.2% on 14.", "On 16 measured thresholds of dissociative ionisation (of halomethanes, three hydrides and three carbonyls), ωB97M-V is off by a mean of 0.25 eV (2.1%), which passes the limit of 3% that was set beforehand, as do its trends. It had no case like this one, so this counts as unchecked.", "Vertical affinities and the other thresholds have no check of their own."], "check_of_the_search": "120 of these molecules, of up to 25 atoms, were drawn at random and calculated again from other starts, with twice the search. Of 63 main-group ones, 59 kept their ionisation energies and adiabatic affinity within 0.05 eV (about 0.5% of an ionisation energy), and in 1 a value changed by over 0.2 eV or only one search found the ion. Of 57 with a transition metal, 54 kept their ionisation energies and adiabatic affinity within 0.05 eV (about 0.5% of an ionisation energy), and in none a value changed by over 0.2 eV or only one search found the ion.", "check_in_a_second_code": "Psi4 1.11 repeated ωB97M-V's single points for 56 small molecules drawn at random, from its own first guess and with no search for the electronic state. Of 99 adiabatic ionisation energies and affinities, 88 agree within 0.02 eV (about 0.2% of an ionisation energy, or 1% of an affinity), and 9 differ by over 0.1 eV. In 8 of those Psi4's total energies are the higher, as they would be if it stopped in a higher state. The median difference is 0.3 meV. ", "doubts": ["Some of these results are doubtful; see the notes after them."], "ionisation": {"vertical_ionisation_energy": {"eV": {"ωB97M-V": 8.76, "PBE0-D3(BJ)": 8.84, "r²SCAN-D4": 8.77, "B2GP-PLYP-D3(BJ)": 8.66, "CCSD(T)": 8.73}, "agreement": "They agree on its sign, and span 0.18 eV (2% of ωB97M-V's).", "of_which_eV": {"spin–orbit": -0.03}}, "adiabatic_ionisation_energy": {"eV": {"ωB97M-V": 8.08, "PBE0-D3(BJ)": 8.1, "r²SCAN-D4": 8.01, "B2GP-PLYP-D3(BJ)": 7.95, "CCSD(T)": 8.1}, "agreement": "They agree on its sign, and span 0.15 eV (2% of ωB97M-V's).", "of_which_eV": {"zero-point": 0.01, "spin–orbit": -0.06}}, "the_ion's_relaxation_from_the_neutral's_structure_in_ωB97M-V_eV": -0.66, "the_orbital_that_is_emptied_in_ωB97M-V": {"percent_on": {"W 6s": 43, "W 5d": 39, "O 2p": 13, "beyond the free atoms' filled and partly filled shells": 5}, "rms_radius_Å": 1.5, "without_that_electron_it_is_a": "triplet"}}, "attachment": {"vertical_electron_affinity": {"eV": {"ωB97M-V": 1.48, "PBE0-D3(BJ)": 1.21, "r²SCAN-D4": 1.08, "B2GP-PLYP-D3(BJ)": 1.35, "CCSD(T)": 1.39}, "agreement": "They agree on its sign, and span 0.40 eV (27% of ωB97M-V's).", "of_which_eV": {"spin–orbit": 0.04}}, "adiabatic_electron_affinity": {"eV": {"ωB97M-V": 1.54, "PBE0-D3(BJ)": 1.25, "r²SCAN-D4": 1.11, "B2GP-PLYP-D3(BJ)": 1.43, "CCSD(T)": 1.48}, "agreement": "They agree on its sign, and span 0.43 eV (28% of ωB97M-V's).", "of_which_eV": {"zero-point": 0.03, "spin–orbit": 0.02}}, "anion's_vertical_detachment_energy": {"eV": {"ωB97M-V": 1.65, "PBE0-D3(BJ)": 1.35, "r²SCAN-D4": 1.2, "B2GP-PLYP-D3(BJ)": 1.51, "CCSD(T)": 1.53}, "agreement": "They agree on its sign, and span 0.45 eV (27% of ωB97M-V's).", "of_which_eV": {"spin–orbit": 0.04}}, "the_ion's_relaxation_from_the_neutral's_structure_in_ωB97M-V_eV": -0.06, "the_extra_electron's_orbital_in_the_relaxed_anion_in_ωB97M-V": {"percent_on": {"W 6s": 69, "W 5d": 23, "beyond the free atoms' filled and partly filled shells": 5}, "rms_radius_Å": 2.1, "without_that_electron_it_is_a": "quartet"}}, "breaking": {"a_threshold_is": "The least energy that an electron has to bring, for two parts at rest in their lowest forms. An ion can appear later than that, since no barrier or rate of breaking is calculated, and attachment happens only at the molecule's resonances, which aren't calculated either. A negative threshold means that the step gives out energy. To break a bond into neutrals or an ion pair, an electron usually has to excite the molecule first, which can take several eV more than the energy given. Only the breaks that are listed were calculated, and another, such as one within a ligand or the loss of H2 or HX, may need less.", "breaks": [{"parts": [{"species": "W(OH)", "name": "hydroxotungsten", "spins": {"W(OH)": "quartet", "W(OH)⁺": "quintet", "W(OH)⁻": "quintet"}, "in_ωB97M-V_eV": {"adiabatic ionisation energy": 7.5, "adiabatic electron affinity": 0.83}}, {"species": "O", "name": "oxygen atom", "spins": {"O": "triplet", "O⁺": "quartet", "O⁻": "doublet"}, "in_ωB97M-V_eV": {"adiabatic ionisation energy": 13.79, "adiabatic electron affinity": 1.47}}], "thresholds": [{"bond dissociation energy at 0 K": "WO(OH) → W(OH) + O", "eV": {"ωB97M-V": 7.43, "PBE0-D3(BJ)": 7.72, "r²SCAN-D4": 8.15, "B2GP-PLYP-D3(BJ)": 7.82, "CCSD(T)": 7.66}, "agreement": "They agree on its sign, and span 0.72 eV (10% of ωB97M-V's).", "of_which_eV": {"zero-point": -0.1, "spin–orbit": -0.22}}, {"dissociative ionisation": "e⁻ + WO(OH) → W(OH)⁺ + O + 2 e⁻", "eV": {"ωB97M-V": 14.93, "PBE0-D3(BJ)": 14.87, "r²SCAN-D4": 15.18, "B2GP-PLYP-D3(BJ)": 15.17, "CCSD(T)": 15.09}, "agreement": "They agree on its sign, and span 0.31 eV (2% of ωB97M-V's).", "of_which_eV": {"zero-point": -0.1, "spin–orbit": 0.01}, "dissociation_energy_of_WO(OH)⁺_into_these_in_ωB97M-V_eV": 6.84}, {"dissociative ionisation": "e⁻ + WO(OH) → W(OH) + O⁺ + 2 e⁻", "eV": {"ωB97M-V": 21.21, "PBE0-D3(BJ)": 21.55, "r²SCAN-D4": 21.84, "B2GP-PLYP-D3(BJ)": 21.46, "CCSD(T)": 21.16}, "agreement": "They agree on its sign, and span 0.68 eV (3% of ωB97M-V's).", "of_which_eV": {"zero-point": -0.1, "spin–orbit": -0.22}, "dissociation_energy_of_WO(OH)⁺_into_these_in_ωB97M-V_eV": 13.13}, {"dissociative attachment": "e⁻ + WO(OH) → W(OH)⁻ + O", "eV": {"ωB97M-V": 6.6, "PBE0-D3(BJ)": 6.79, "r²SCAN-D4": 7.13, "B2GP-PLYP-D3(BJ)": 7.03, "CCSD(T)": 6.74}, "agreement": "They agree on its sign, and span 0.53 eV (8% of ωB97M-V's).", "of_which_eV": {"zero-point": -0.11, "spin–orbit": 0.01}, "dissociation_energy_of_WO(OH)⁻_into_these_in_ωB97M-V_eV": 8.14}, {"dissociative attachment": "e⁻ + WO(OH) → W(OH) + O⁻", "eV": {"ωB97M-V": 5.96, "PBE0-D3(BJ)": 6.35, "r²SCAN-D4": 6.66, "B2GP-PLYP-D3(BJ)": 6.44, "CCSD(T)": 6.27}, "agreement": "They agree on its sign, and span 0.70 eV (12% of ωB97M-V's).", "of_which_eV": {"zero-point": -0.1, "spin–orbit": -0.22}, "dissociation_energy_of_WO(OH)⁻_into_these_in_ωB97M-V_eV": 7.5}, {"ion pair": "e⁻ + WO(OH) → W(OH)⁺ + O⁻ + e⁻", "eV": {"ωB97M-V": 13.46, "PBE0-D3(BJ)": 13.51, "r²SCAN-D4": 13.69, "B2GP-PLYP-D3(BJ)": 13.79, "CCSD(T)": 13.69}, "agreement": "They agree on its sign, and span 0.33 eV (2% of ωB97M-V's).", "of_which_eV": {"zero-point": -0.1, "spin–orbit": 0.0}}]}, {"parts": [{"species": "WO", "name": "tungsten monoxide", "spins": {"WO": "triplet", "WO⁺": "quartet", "WO⁻": "quartet"}, "in_ωB97M-V_eV": {"adiabatic ionisation energy": 8.07, "adiabatic electron affinity": 0.99}}, {"species": "OH", "name": "hydroxyl radical", "spins": {"OH": "doublet", "OH⁺": "triplet", "OH⁻": "singlet"}, "in_ωB97M-V_eV": {"adiabatic ionisation energy": 12.98, "adiabatic electron affinity": 1.7}}], "thresholds": [{"bond dissociation energy at 0 K": "WO(OH) → WO + OH", "eV": {"ωB97M-V": 4.77, "PBE0-D3(BJ)": 4.99, "r²SCAN-D4": 5.24, "B2GP-PLYP-D3(BJ)": 4.82, "CCSD(T)": 4.73}, "agreement": "They agree on its sign, and span 0.51 eV (11% of ωB97M-V's).", "of_which_eV": {"zero-point": -0.12, "spin–orbit": -0.02}}, {"dissociative ionisation": "e⁻ + WO(OH) → WO⁺ + OH + 2 e⁻", "eV": {"ωB97M-V": 12.84, "PBE0-D3(BJ)": 12.73, "r²SCAN-D4": 12.83, "B2GP-PLYP-D3(BJ)": 12.7, "CCSD(T)": 12.69}, "agreement": "They agree on its sign, and span 0.15 eV (1% of ωB97M-V's).", "of_which_eV": {"zero-point": -0.12, "spin–orbit": 0.02}, "dissociation_energy_of_WO(OH)⁺_into_these_in_ωB97M-V_eV": 4.76}, {"dissociative ionisation": "e⁻ + WO(OH) → WO + OH⁺ + 2 e⁻", "eV": {"ωB97M-V": 17.75, "PBE0-D3(BJ)": 17.95, "r²SCAN-D4": 18.24, "B2GP-PLYP-D3(BJ)": 17.75, "CCSD(T)": 17.66}, "agreement": "They agree on its sign, and span 0.58 eV (3% of ωB97M-V's).", "of_which_eV": {"zero-point": -0.16, "spin–orbit": -0.02}, "dissociation_energy_of_WO(OH)⁺_into_these_in_ωB97M-V_eV": 9.66}, {"dissociative attachment": "e⁻ + WO(OH) → WO⁻ + OH", "eV": {"ωB97M-V": 3.78, "PBE0-D3(BJ)": 3.94, "r²SCAN-D4": 4.08, "B2GP-PLYP-D3(BJ)": 3.98, "CCSD(T)": 3.8}, "agreement": "They agree on its sign, and span 0.30 eV (8% of ωB97M-V's).", "of_which_eV": {"zero-point": -0.13, "spin–orbit": -0.12}, "dissociation_energy_of_WO(OH)⁻_into_these_in_ωB97M-V_eV": 5.32}, {"dissociative attachment": "e⁻ + WO(OH) → WO + OH⁻", "eV": {"ωB97M-V": 3.07, "PBE0-D3(BJ)": 3.41, "r²SCAN-D4": 3.63, "B2GP-PLYP-D3(BJ)": 3.08, "CCSD(T)": 2.95}, "agreement": "They agree on its sign, and span 0.68 eV (22% of ωB97M-V's).", "of_which_eV": {"zero-point": -0.12, "spin–orbit": -0.02}, "dissociation_energy_of_WO(OH)⁻_into_these_in_ωB97M-V_eV": 4.6}, {"ion pair": "e⁻ + WO(OH) → WO⁺ + OH⁻ + e⁻", "eV": {"ωB97M-V": 11.14, "PBE0-D3(BJ)": 11.15, "r²SCAN-D4": 11.21, "B2GP-PLYP-D3(BJ)": 10.97, "CCSD(T)": 10.91}, "agreement": "They agree on its sign, and span 0.30 eV (3% of ωB97M-V's).", "of_which_eV": {"zero-point": -0.12, "spin–orbit": 0.02}}]}], "notes": ["In ωB97M-V the lowest dissociative ionisation here is e⁻ + WO(OH) → WO⁺ + OH + 2 e⁻, at 12.84 eV. It's the lowest in the other methods too.", "In ωB97M-V the lowest dissociative attachment here is e⁻ + WO(OH) → WO + OH⁻, at 3.07 eV. It's the lowest in the other methods too."]}, "structures": [{"species": "WO(OH)", "spin": "quartet", "⟨S²⟩_in_ωB97M-V": 3.76, "spins_relaxed": ["doublet", "quartet"], "electronic_energies_of_other_low_spins_over_this_one_eV": {"doublet": {"ωB97M-V": 0.33, "PBE0-D3(BJ)": 0.46, "r²SCAN-D4": 0.28, "B2GP-PLYP-D3(BJ)": 0.37, "note": "This is a mixture of spins (⟨S²⟩ is 1.41 in ωB97M-V), so the pure doublet's gap may differ much."}}, "starts_relaxed": {"by the learned potential": 50, "by DFT": 10}, "in_ωB97X-D3(BJ)": {"parts": [{"part": "W", "count": 1, "Hirshfeld_charge_e": 0.53, "Hirshfeld_spin": 2.95}, {"part": "O", "count": 1, "distances_Å": {"W–O": 1.699}, "Hirshfeld_charge_e": -0.38, "Hirshfeld_spin": 0.0}, {"part": "OH", "count": 1, "distances_Å": {"W–O": 1.904}, "Hirshfeld_charge_e": -0.16, "Hirshfeld_spin": 0.05}], "angles_degrees": {"O–W–O": [145]}, "zero_point_energy_eV": 0.423, "harmonic_wavenumbers_cm⁻¹": "154 442 516 706 1040 3966", "atoms_Å": "W 0.000 0.000 0.000; O -0.377 1.169 -1.174; O 0.614 -0.297 1.778; H 0.906 0.139 2.576"}}, {"species": "WO(OH)⁺", "spin": "triplet", "⟨S²⟩_in_ωB97M-V": 2.01, "spins_relaxed": ["singlet", "triplet", "quintet"], "electronic_energies_of_other_low_spins_over_this_one_eV": {"singlet": {"ωB97M-V": 0.19, "PBE0-D3(BJ)": 0.25, "r²SCAN-D4": 0.16, "B2GP-PLYP-D3(BJ)": 0.2, "note": "This is a mixture of spins (⟨S²⟩ is 0.89 in ωB97M-V), so the pure singlet's gap may differ much. It's probably about twice as large."}}, "starts_relaxed": {"by the learned potential": 60, "by DFT": 14}, "in_ωB97X-D3(BJ)": {"parts": [{"part": "W", "count": 1, "Hirshfeld_charge_e": 1.15, "Hirshfeld_spin": 1.94}, {"part": "O", "count": 1, "distances_Å": {"W–O": 1.651}, "Hirshfeld_charge_e": -0.18, "Hirshfeld_spin": -0.02}, {"part": "OH", "count": 1, "distances_Å": {"W–O": 1.816}, "Hirshfeld_charge_e": 0.04, "Hirshfeld_spin": 0.08}], "angles_degrees": {"O–W–O": [116]}, "zero_point_energy_eV": 0.432, "harmonic_wavenumbers_cm⁻¹": "237 361 583 830 1136 3828", "atoms_Å": "W 0.000 0.000 0.000; O -0.021 -0.569 1.550; O 1.489 -0.390 -0.964; H 2.343 -0.839 -0.916"}}, {"species": "WO(OH)⁻", "spin": "triplet", "⟨S²⟩_in_ωB97M-V": 2.03, "spins_relaxed": ["singlet", "triplet", "quintet"], "electronic_energies_of_other_low_spins_over_this_one_eV": {"singlet": {"ωB97M-V": 0.36, "PBE0-D3(BJ)": 0.26, "r²SCAN-D4": -0.05, "B2GP-PLYP-D3(BJ)": 0.27, "note": "This is a mixture of spins (⟨S²⟩ is 1.00 in ωB97M-V), so the pure singlet's gap may differ much. It's probably about twice as large."}}, "starts_relaxed": {"by the learned potential": 60, "by DFT": 15}, "in_ωB97X-D3(BJ)": {"parts": [{"part": "W", "count": 1, "Hirshfeld_charge_e": -0.21, "Hirshfeld_spin": 2.03}, {"part": "O", "count": 1, "distances_Å": {"W–O": 1.73}, "Hirshfeld_charge_e": -0.5, "Hirshfeld_spin": -0.04}, {"part": "OH", "count": 1, "distances_Å": {"W–O": 1.954}, "Hirshfeld_charge_e": -0.29, "Hirshfeld_spin": 0.01}], "angles_degrees": {"O–W–O": [154]}, "zero_point_energy_eV": 0.396, "harmonic_wavenumbers_cm⁻¹": "116 291 413 611 975 3979", "atoms_Å": "W 0.000 0.000 0.000; O -0.630 -0.285 1.586; O 1.275 -0.255 -1.459; H 2.062 -0.781 -1.582"}}], "notes_on_the_results": {"doubts": ["The methods disagree on the spin of WO(OH)⁻: the singlet is lower in r²SCAN-D4, by up to 0.05 eV. The relaxed WO(OH)⁻ is taken as the triplet in every method.", "The methods disagree on the spin of W(OH): the sextet is lower in PBE0-D3(BJ) and r²SCAN-D4, by up to 0.45 eV. The relaxed W(OH) is taken as the quartet in every method.", "The methods disagree on the spin of WO: the singlet is lower in r²SCAN-D4, by up to 0.03 eV. The relaxed WO is taken as the triplet in every method."]}, "run_times": ["search over shapes, conformers and spins, with the learned potential OrbMol-v2, 2 runs (3 to 4 atoms): 12 to 15 s each on 4 vCPUs (AMD EPYC).", "ωB97X-D3(BJ) relaxations of a neutral species, with its vibrations, and its single points in four functionals and with spin–orbit coupling, and its ions at that structure, its Hartree–Fock orbitals and its dipole in small fields, in PySCF, 5 runs (1 to 4 atoms): 21 to 600 s each on 4 vCPUs (AMD EPYC).", "CCSD(T) in a quadruple-zeta basis, in PySCF, 9 runs (3 to 4 atoms): 116 to 254 s each on 8 vCPUs (AMD EPYC).", "search over the ions' shapes, conformers and spins, with the learned potential OrbMol-v2, 2 runs (3 to 4 atoms): 20 to 30 s each on 4 vCPUs (AMD EPYC, Intel Xeon).", "ωB97X-D3(BJ) relaxations of a cation, with its vibrations, and its single points in four functionals and with spin–orbit coupling, in PySCF, 5 runs (1 to 4 atoms): 7 to 404 s each on 4 vCPUs (AMD EPYC, Intel Xeon).", "ωB97X-D3(BJ) relaxations of an anion, with its vibrations, and its single points in four functionals and with spin–orbit coupling, in PySCF, 5 runs (1 to 4 atoms): 10 to 523 s each on 4 vCPUs (AMD EPYC, Intel Xeon).", "CCSD(T) in a quadruple-zeta basis, in PySCF, 9 runs (1 to 2 atoms): 5 to 152 s each on 4 vCPUs (AMD EPYC)."]}